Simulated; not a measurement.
{"formula": "Ba3Pt4Al4", "space_group": "Cmcm", "property": "plasma frequency and Fermi velocity", "method": {"name": "r²SCAN", "program": "The DFT code and BoltzTraP2 26.3.1", "known_error": "In our tests on 28 metals, its plasma frequencies missed the measured ones by 13% in the median and were mostly too high, most of all in the magnets Fe and FeSn, at 1.7 and 2.6 times the measured."}, "notes": ["BoltzTraP2 interpolated the bands from 1242 irreducible k-points. The sums over the Fermi surface are at 300 K, without spin–orbit coupling. The plasma frequency is Drude's, unscreened. All electrons are taken to have one mean free path λ, which isn't calculated. Correlations that make electrons heavier are left out."], "values": {"plasma_frequency_eV": 2.59, "rms_fermi_velocity_1e5_m_per_s": 3.63, "resistivity_times_mean_free_path_1e-16_ohm_m2": 28.8, "lowest_plasma_frequency_eV": 2.25, "highest_plasma_frequency_eV": 2.83, "resistivity_times_mean_free_path_along_best_axis_1e-16_ohm_m2": 25.1, "resistivity_times_mean_free_path_along_worst_axis_1e-16_ohm_m2": 37.1}, "structure": {"cell": {"a": 10.707, "b": 8.179, "c": 12.011}, "sites": [["Ba", "4c", 0, 0.0085, 0.25], ["Ba", "8e", 0.22, 0, 0], ["Pt", "8f", 0, 0.3113, 0.5735], ["Pt", "8g", 0.189, 0.3322, 0.25], ["Al", "8f", 0, 0.385, 0.1273], ["Al", "8g", 0.1328, 0.6333, 0.25]], "relaxed_in": "r²SCAN", "starting_structure": "a calculated one from the Materials Project"}, "ground_state": {"method": "r²SCAN", "program": "dft", "energy_above_hull_meV_per_atom": 16, "magnetic_order": "none"}, "notes_on_the_results": {"notes": ["The plasma frequency is 2.83 eV along c, 2.66 along a and 2.25 along b, with a root mean square of 2.59. On their own k-mesh, these sums have 0.46 states per eV and atom at the Fermi level.", "The resistivity times λ is 25.1 × 10⁻¹⁶ Ω m² along c, 26.7 along a and 37.1 along b, with a harmonic mean of 28.8."]}, "run_times": {"this_property": ["r²SCAN single point with band energies, 10 runs (22 atoms, 96 k-points): from 18 s (bands at 32 k-points) to 88 s (bands at 621 k-points) on 16 vCPUs (AMD EPYC), summing to 8.5 min.", "BoltzTraP2, band interpolation and Boltzmann transport, 5 runs (22 atoms): from 3 s (10 bands, 487 irreducible k-points) to 9 s (10 bands, 1,242 irreducible k-points) on 4 vCPUs (AMD EPYC), summing to 24 s.", "Together these used 2.3 vCPU-hours."]}}